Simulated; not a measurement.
{"material": "amorphous In₆₀Al₂₂Sn₁₈ oxide", "family": "amorphous oxide semiconductors", "design": {"base": "In", "second": "Sn", "second_percent": 18, "third": "Al", "third_percent": 22, "fourth": null, "fourth_percent": 0}, "nominal_atomic_percent": {"Al": 8.49, "In": 23.17, "O": 61.39, "Sn": 6.95}, "method": "One cell of this glass, which learned potentials quenched from the melt and DFT then relaxed. One cell's values scatter about the glass's. Springs kept the hot anions from pairing. So fast a quench leaves more disorder than a real glass has, and the composition may really crystallise or unmix. VASP then calculated the cells in r²SCAN+rVV10 at one k-point, without spin. A cell counts as relaxed if no force is over 0.15 eV/Å. A learned potential proposes how the ions follow a strain or a field, and directions in which it slides are pinned. That can leave one cell's modulus a fifth too high. The moduli are Voigt's averages, an upper bound. Neighbours are counted within 1.32 times the cation's usual distance to its three nearest anions, and their means are over the cations. The mean bond length averages each kind of bond's median. The formation energy is from the elements' crystals and molecules, whose runs had their own cutoff and k-meshes, with no correction. The electrons' responses are plain r²SCAN's. The spectrum is of independent electrons on a finer mesh, with the empty bands raised by HSE06's shift. Tauc's line is fitted where α is 30,000 to 200,000 per cm, and no gap is given where it ends well below the cells' lowest transitions. The index is at 633 nm, from ε∞ in a finite field, with that spectrum's dispersion.", "check_against_measurements": {"summary": "Against measurements on dense films and bulk glasses of oxides and oxynitrides, this method's mean error, and its root-mean-square error in a change, were: density 1% low and 5% (45 cases); Young's modulus 18% low and 21% (29 cases); index 1% high and 3% (34 cases); dielectric constant κ 3% low and 37% (76 cases); Tauc gap 13% low and 23% (31 cases, and 1 with no value). Over amorphous materials of all sorts, they were 1% high and 2% for 50 bond lengths, and 1% high and 13% for 53 coordination numbers. No formation energy or thermal conductivity was compared.", "properties": {"density": {"bar": "met", "least_change_taken_as_resolved": "12%"}, "Young's modulus": {"bar": "missed, with an error in a change of 21% (23% among films), against a bar of 11% and 64% for predicting no change", "least_change_taken_as_resolved": "26%"}, "refractive index": {"bar": "missed, with an error in a change of 4.1% among films, against a bar of 3.5% and 19% for predicting no change", "least_change_taken_as_resolved": "7%"}, "dielectric constant κ": {"bar": "missed, with an error in a change of 37% (45% among films), against a bar of 15% and 90% for predicting no change", "least_change_taken_as_resolved": "57%"}, "mean bond length": {"bar": "missed, with an error in a change of 2.7% among films, against a bar of 2% and 22% for predicting no change", "least_change_taken_as_resolved": "4%"}, "mean coordination number": {"bar": "missed, with an error in a change of 13% (15% among films), against a bar of 10% and 69% for predicting no change", "least_change_taken_as_resolved": "17%"}}}, "atoms_in_the_cell": {"Al": 9, "In": 23, "O": 62, "Sn": 7}, "density_g_per_cm3": 6.128, "youngs_modulus_gpa": 120.095, "mean_coordination": 5.513, "mean_bond_length_angstrom": 2.073, "formation_energy_ev_per_atom": -2.105, "bulk_modulus_gpa": 111.761, "shear_modulus_gpa": 45.459, "failures": [], "structure_from_the_learned_potential": {"cubic_cell_side_angstrom": 10.873, "positions_angstrom": {"Al": [[9.631, 0.105, 8.779], [6.308, 2.814, 9.915], [8.3, 2.339, 8.084], [4.919, 5.646, 5.85], [8.01, 5.103, 10.319], [2.468, 3.831, 4.838], [7.108, 1.557, 1.765], [7.072, 9.734, 3.495], [9.465, 0.882, 2.554]], "In": [[8.913, 8.169, 10.586], [9.742, 0.169, 5.579], [0.874, 10.166, 0.509], [8.366, 8.501, 6.545], [3.886, 10.135, 1.66], [7.754, 5.225, 7.264], [7.32, 6.258, 3.88], [6.712, 10.536, 10.101], [6.395, 0.194, 6.988], [3.621, 4.395, 8.064], [3.123, 8.509, 6.115], [5.951, 7.452, 1.196], [10.379, 6.067, 1.357], [0.176, 5.514, 8.744], [1.596, 0.623, 3.671], [10.331, 3.664, 3.954], [3.587, 9.889, 9.111], [5.331, 4.088, 1.837], [10.176, 2.65, 0.167], [3.419, 6.765, 3.28], [2.909, 6.816, 10.676], [4.618, 1.046, 4.178], [5.867, 7.387, 8.786]], "O": [[9.925, 5.785, 7.012], [6.857, 9.259, 7.925], [10.184, 8.374, 5.235], [2.189, 5.383, 9.209], [1.73, 5.96, 1.326], [4.133, 8.191, 7.972], [4.368, 0.399, 7.675], [10.72, 4.089, 1.939], [3.325, 1.056, 2.557], [3.638, 3.388, 0.959], [5.59, 5.944, 2.605], [0.812, 0.967, 5.678], [5.426, 10.237, 3.178], [4.637, 3.133, 9.384], [6.188, 1.533, 5.447], [7.242, 8.095, 2.895], [10.374, 6.584, 3.445], [6.898, 8.42, 10.557], [3.348, 4.843, 6.071], [2.074, 9.939, 7.489], [3.282, 2.307, 5.353], [1.414, 2.783, 3.526], [2.733, 0.387, 10.667], [10.367, 10.501, 3.613], [8.364, 6.331, 0.798], [7.863, 0.051, 2.415], [6.71, 4.113, 0.297], [5.461, 5.558, 7.541], [10.449, 8.417, 1.303], [1.728, 9.678, 2.417], [6.193, 2.504, 2.981], [0.006, 0.961, 1.457], [9.16, 1.866, 4.182], [2.359, 2.43, 8.176], [8.667, 0.755, 7.244], [6.059, 4.649, 4.969], [8.681, 2.242, 1.558], [8.197, 3.312, 6.545], [1.336, 3.104, 0.013], [2.072, 8.618, 10.073], [8.432, 4.492, 3.879], [0.847, 4.652, 5.186], [7.761, 6.39, 9.023], [1.388, 7.33, 7.097], [10.551, 7.409, 9.53], [7.639, 3.767, 9.003], [3.151, 4.671, 3.355], [9.654, 1.89, 9.173], [4.88, 9.813, 10.722], [3.193, 10.487, 5.144], [8.74, 10.27, 10.144], [0.342, 10.501, 9.437], [3.899, 7.979, 1.687], [6.183, 1.478, 0.318], [9.837, 4.7, 10.27], [1.775, 7.651, 4.389], [4.902, 6.443, 10.448], [6.806, 1.44, 8.733], [4.462, 7.174, 5.074], [7.46, 6.803, 5.901], [7.721, 9.985, 5.154], [9.888, 9.521, 7.568]], "Sn": [[1.899, 3.924, 1.824], [2.971, 2.265, 10.15], [0.273, 6.573, 5.536], [0.715, 8.753, 8.425], [0.138, 8.553, 3.294], [7.304, 3.034, 4.736], [2.599, 0.946, 6.725]]}}, "structure_relaxed_by_dft": {"cubic_cell_side_angstrom": 10.845, "positions_angstrom": {"Al": [[9.599, 0.097, 8.77], [6.284, 2.806, 9.884], [8.286, 2.33, 8.058], [4.951, 5.677, 5.797], [7.968, 5.08, 10.286], [2.498, 3.847, 4.815], [7.063, 1.597, 1.748], [7.038, 9.738, 3.501], [9.412, 0.867, 2.547]], "In": [[8.878, 8.122, 10.508], [9.7, 0.162, 5.563], [0.869, 10.131, 0.518], [8.321, 8.453, 6.545], [3.867, 10.092, 1.679], [7.698, 5.205, 7.194], [7.687, 6.327, 3.711], [6.683, 10.502, 10.093], [6.369, 0.174, 6.974], [3.63, 4.411, 8.004], [3.123, 8.516, 6.131], [5.964, 7.428, 1.227], [10.351, 6.036, 1.317], [0.181, 5.449, 8.74], [1.558, 0.619, 3.623], [10.318, 3.596, 3.958], [3.564, 9.896, 9.11], [5.326, 4.148, 1.871], [10.159, 2.644, 0.18], [3.411, 6.766, 3.29], [2.92, 6.801, 10.661], [4.594, 1.065, 4.165], [5.842, 7.372, 8.796]], "O": [[9.906, 5.74, 7.007], [6.829, 9.212, 7.918], [10.156, 8.348, 5.244], [2.201, 5.38, 9.177], [1.711, 5.945, 1.329], [4.109, 8.189, 7.993], [4.347, 0.403, 7.645], [10.704, 4.079, 1.952], [3.309, 1.055, 2.539], [3.655, 3.408, 0.94], [5.725, 5.959, 2.694], [0.783, 0.989, 5.643], [5.371, 10.173, 3.22], [4.632, 3.141, 9.32], [6.174, 1.502, 5.438], [7.323, 8.158, 2.823], [10.07, 6.579, 3.421], [6.869, 8.388, 10.528], [3.348, 4.897, 6.025], [2.047, 9.938, 7.481], [3.295, 2.332, 5.365], [1.454, 2.787, 3.523], [2.716, 0.411, 10.634], [10.275, 10.429, 3.593], [8.309, 6.301, 0.809], [7.786, 0.089, 2.413], [6.702, 4.077, 0.311], [5.454, 5.609, 7.512], [10.419, 8.366, 1.276], [1.712, 9.625, 2.424], [6.151, 2.507, 2.979], [0.027, 0.961, 1.504], [9.129, 1.823, 4.169], [2.339, 2.448, 8.14], [8.65, 0.729, 7.244], [6.05, 4.558, 5.061], [8.657, 2.231, 1.542], [8.23, 3.284, 6.517], [1.335, 3.106, 0.003], [2.064, 8.6, 10.071], [8.422, 4.408, 3.838], [0.858, 4.665, 5.126], [7.762, 6.378, 8.982], [1.408, 7.335, 7.059], [10.547, 7.352, 9.513], [7.6, 3.764, 8.959], [3.204, 4.667, 3.324], [9.631, 1.886, 9.16], [4.856, 9.776, 10.72], [3.153, 10.466, 5.124], [8.716, 10.239, 10.143], [0.336, 10.475, 9.426], [3.898, 7.933, 1.681], [6.131, 1.47, 0.309], [9.796, 4.684, 10.264], [1.677, 7.548, 4.296], [4.912, 6.378, 10.457], [6.791, 1.427, 8.715], [4.433, 7.217, 5.071], [7.492, 6.762, 5.78], [7.679, 9.954, 5.165], [9.839, 9.448, 7.597]], "Sn": [[1.913, 3.916, 1.815], [2.978, 2.285, 10.11], [0.263, 6.551, 5.551], [0.72, 8.722, 8.419], [0.078, 8.508, 3.271], [7.271, 3.016, 4.734], [2.571, 0.962, 6.7]]}}, "run_times": ["melt and quench on the learned potential PET-MAD-S 1.6 (with VASP's single points, to correct its pressure), 6 runs (101 atoms): 3,649 to 5,332 s each on 16 vCPUs (AMD EPYC).", "r²SCAN+rVV10 relaxation in VASP, 6 runs (101 atoms): 485 to 2,864 s each on 16 vCPUs (AMD EPYC, Intel Xeon).", "r²SCAN response to a field in VASP, 4 runs (101 atoms): 1,662 to 3,293 s each on 16 vCPUs (AMD EPYC, Intel Xeon).", "r²SCAN+rVV10 force constants in VASP, 4 runs (101 atoms): 953 to 1,027 s each on 16 vCPUs (AMD EPYC, Intel Xeon).", "r²SCAN+rVV10 elastic constants in VASP, 6 runs (101 atoms): 1,599 to 2,463 s each on 16 vCPUs (AMD EPYC, Intel Xeon).", "HSE06 levels in VASP, 4 runs (101 atoms): 294 to 560 s each on 16 vCPUs (AMD EPYC).", "r²SCAN optical spectrum in VASP, 4 runs (101 atoms): 1,507 to 3,662 s each on 16 vCPUs (AMD EPYC, Intel Xeon)."]}